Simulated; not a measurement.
{"formula": "Ca2MgAsP", "space_group": "Cmc2_1", "property": "Pockels effect", "method": {"name": "r²SCAN perturbation theory for χ⁽²⁾, the Raman tensors, the Born charges and the vibrations at Γ, in a clamped cell at 0 K and at low optical frequency", "program": "The DFT code, with our own scripts for combining those by Veithen, Gonze and Ghosez's formula", "known_error": "In our tests on ten bulk crystals with gaps over 1.5 eV in r²SCAN, a main entry was typically 16% from the measured one and 0.6 to 1.3 times it, but three or four times off against films of AlN and GaN, and other entries were rougher."}, "notes": ["r is in Voigt's notation, with x, y and z along a, b and c. Symmetry gives the entries that aren't listed, and all change sign in the inverted crystal.", "Each largest value is over all polarisations of the light and directions of the field. The field's sense, which isn't given, is the one that makes r positive, and its parts' signs follow that.", "A field E changes the refractive index n by −n³rE/2.", "The remaining notes are on the crystal's structure and ground state.", "The gap in r²SCAN is typically 20 to 30% too narrow, by our tests."], "values": {"largest_r_pm_per_V": 1.14, "largest_n3r_pm_per_V": 22.9, "largest_n3r_over_the_permittivity_along_the_field_pm_per_V": 1.59, "of_the_largest_r": {"light_polarised": "along b", "field": "along c", "electrons_part_pm_per_V": 0.54, "ions_part_pm_per_V": 0.6, "clamped_permittivity_along_the_field": 14.4, "vibrations_that_give_most": [{"frequency_cm-1": 208, "part_pm_per_V": 1.56, "kinetic_energy": "36% on Mg, 30% on P and 27% on Ca"}, {"frequency_cm-1": 236, "part_pm_per_V": -0.54, "kinetic_energy": "57% on P, 29% on Mg and 12% on Ca"}]}, "r_pm_per_V": {"r23": 1.14, "r42": 0.87, "r33": -0.86, "r13": 0.36, "r51": -0.28}, "electrons_parts_pm_per_V": {"r23": 0.54, "r42": 0.54, "r33": 0.05, "r13": -0.19, "r51": -0.19}, "ions_parts_pm_per_V": {"r23": 0.6, "r42": 0.33, "r33": -0.91, "r13": 0.55, "r51": -0.09}, "refractive_indices_for_light_polarised": {"along a": 2.729, "along b": 2.716, "along c": 2.725}}, "structure": {"cell": {"a": 4.219, "b": 15.943, "c": 7.286}, "sites": [["Ca", "4a", 0, 0.0388, 0], ["Ca", "4a", 0, 0.2051, 0.35], ["Mg", "4a", 0, 0.4016, 0.1576], ["As", "4a", 0, 0.4375, 0.7951], ["P", "4a", 0, 0.1755, 0.7465]], "relaxed_in": "r²SCAN", "starting_structure": "a calculated one from the Open Quantum Materials Database"}, "ground_state": {"method": "r²SCAN", "program": "dft", "energy_above_hull_meV_per_atom": 0, "magnetic_order": "none"}, "notes_on_the_results": {"notes": ["The electrons' response keeps r²SCAN's own gap, which is about 1.7 eV on its k-mesh, though a mesh can miss the band edges. The cell is clamped, as above its acoustic resonances, so the part that a piezoelectric strain adds is left out.", "The product n³r is largest for about the same light and field as r.", "The ratio of n³r to the clamped permittivity along the field is largest for about the same light and field as r."]}, "run_times": {"this_property": ["r²SCAN DFPT Raman tensors and χ⁽²⁾ with their ground state (10 atoms, 48 k-points, 162-point k-mesh for the density and further k-points of its own for the field's response): 4.5 min on 16 vCPUs (Intel Xeon).", "r²SCAN DFPT Γ-point phonons, permittivity and Born charges with their ground state (10 atoms, 60 k-points, further k-points of its own for the field's response): 48 s on 16 vCPUs (Intel Xeon).", "Together these used 85 vCPU-minutes."]}}